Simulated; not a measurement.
{"formula": "Ge2SeS", "space_group": "P2_1/m", "property": "vacancy", "of": {"defect": "S vacancy", "charge": 0}, "method": {"name": "r²SCAN+rVV10 supercell, relaxed in a fixed cell", "program": "dft", "known_error": "In 25 pure metals the vacancy's energy was 0.3 eV from the measured one on average and up to 1.1 eV off, and five vacancies other than O's in compounds with a gap were 0.2 to 1.1 eV too low; no alloy or metallic compound was checked, and of magnetic compounds only two oxides, whose O vacancies were 0.3 and 0.9 eV too high."}, "notes": ["It is in a supercell of 64 atoms that repeats every 11.7 Å.", "In the compound the chemical potential of S is at most its element's, and wherever it is lower, the vacancy costs less by as much.", "Only the neutral defect was calculated, though in a crystal with a gap a charged one may cost less.", "The remaining notes are on the crystal's structure and ground state.", "The gap in r²SCAN+rVV10 is typically 20 to 30% too narrow, by our tests."], "values": {"formation_energy_with_its_atom_put_in_its_element_eV": 2.55, "the_same_with_no_atom_moved_eV": 2.87, "element_as": "orthorhombic S₈ (space group Fddd)", "change_of_net_moment_muB": 0.0}, "structure": {"cell": {"a": 4.499, "b": 3.708, "c": 10.725, "beta": 90.54}, "sites": [["Ge", "2e", 0.1103, 0.25, 0.3669], ["Ge", "2e", 0.3631, 0.25, 0.8847], ["Se", "2e", 0.5082, 0.25, 0.6536], ["S", "2e", 0.9856, 0.25, 0.1462]], "relaxed_in": "r²SCAN+rVV10", "starting_structure": "an ordered model of a disordered alloy, made by putting other elements into a structure from the Materials Project or the Crystallography Open Database and relaxing it with the learned potential PET-OMat"}, "ground_state": {"method": "r²SCAN+rVV10", "program": "dft", "energy_above_hull_meV_per_atom": 30, "magnetic_order": "none"}, "notes_on_the_results": {"notes": ["Relaxing moves the nearest atoms: 3 Ge by 0.33 Å inwards on average. The distances that shorten by 0.4 Å or more, to under 3.6 Å, are 2 Ge–Ge from 3.89 to 3.24 Å and 1 Ge–Ge from 3.71 to 3.31 Å.", "The crystal's gap in r²SCAN+rVV10 is 1.21 eV, and the vacancy leaves no level deep in it, and no free electrons or holes. Its empty levels lie down to about 0.2 eV under the conduction band, and its filled levels lie in the valence band or near it, so any electrons that it frees lie that low, which doesn't rule out a deep donor.", "A learned potential (PET-OMat) gave DFT its first guess, and found no other low minimum by pushing the atoms around this vacancy. From the undistorted crystal, DFT reached the same energy."]}, "run_times": {"this_property": ["The learned potential PET-OMat, relaxations of a supercell with a vacancy (63 atoms, 1 defect position): 31 s on 16 vCPUs (Intel Xeon).", "r²SCAN+rVV10 relaxation in a fixed cell, 3 runs (9 k-points): from 58 s (64 atoms, 5 steps) to 67 s (63 atoms, 6 steps) on 16 vCPUs (AMD EPYC), summing to 3.2 min.", "r²SCAN+rVV10 single point, 6 runs (63 atoms): from 30 s (12 k-points) to 75 s (9 k-points, spin-polarised) on 16 vCPUs (AMD EPYC), summing to 5.2 min.", "r²SCAN+rVV10 single point, 2 runs (8 atoms): 9 s (72 k-points) and 11 s (96 k-points) on 4 vCPUs (AMD EPYC).", "Together these used 2.4 vCPU-hours.", "Its runs, timed or not, include those on the perfect crystal, but not any shared ones behind its element's energy."]}}